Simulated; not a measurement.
{"formula": "Cu2ZnSnS4", "space_group": "P-42m", "property": "phonon spectrum", "method": {"name": "harmonic phonons by finite displacements in r²SCAN", "program": "The DFT code for the forces and phonopy 4.13 for the interpolation, with our own scripts for the force constants and sums", "known_error": "In our tests of r²SCAN on insulators without moments, the highest optical frequency at Γ, without any longitudinal shift, was typically 1.3% from the measured one (91 crystals) and the entropy at 298 K 1.2% (62), with nine in ten within about 6 and 4%, but one soft polar mode was 30% too low."}, "notes": ["The force constants are from frozen waves at 6 distinct wavevectors, on a superlattice that is at least 10 Å across.", "The sums over the modes are given whether or not the crystal survives to each temperature, and leave out anharmonicity and thermal expansion.", "An instability between the calculated wavevectors could be missed, as could a weak one to a uniform strain.", "The Debye temperature is that of a Debye spectrum with the same mean frequency, and can lie far from the usual one, which rests on the sound waves.", "The dispersion's lines are in the reciprocal axes of the conventional cell, and run from Γ up to the wave that doubles the primitive cell. A point with * is interpolated, which is least sure for the lowest branches, and can make a real mode imaginary. Without the LO–TO splitting, its longitudinal modes may be too low at ζ = 0, and any interpolated point is less sure.", "The values leave out spin–orbit coupling.", "The remaining notes are on the crystal's structure and ground state.", "r²SCAN puts Cu's and Ag's filled d levels too high, so such a compound's gap is typically 0.6 to 1.1 eV too narrow, and can close."], "caution": "Some of these results are doubtful; see the notes after them.", "values": {"has_imaginary_modes": false, "highest_frequency_cm-1": 367, "optical_frequencies_at_gamma_cm-1": [70, 76, 76, 83, 89, 89, 152, 164, 164, 233, 233, 277, 286, 289, 289, 305, 309, 324, 324, 327, 328], "frequencies_at_zone_boundary_cm-1": {"A": [58, 59, 59, 59, 62, 65, 69, 69, 140, 150, 157, 157, 238, 248, 264, 264, 284, 305, 305, 314, 323, 323, 329, 334], "M": [62, 64, 68, 68, 91, 91, 94, 96, 139, 146, 150, 150, 241, 253, 279, 279, 282, 293, 293, 293, 326, 326, 333, 367], "Z": [64, 64, 68, 68, 82, 96, 102, 102, 118, 127, 158, 158, 248, 248, 275, 281, 284, 284, 299, 307, 322, 328, 328, 365], "X": [65, 67, 68, 74, 92, 97, 98, 100, 119, 134, 151, 151, 258, 263, 274, 280, 284, 287, 288, 299, 324, 325, 328, 365], "R": [65, 67, 70, 73, 87, 93, 100, 101, 134, 144, 145, 145, 258, 266, 267, 268, 286, 288, 294, 303, 318, 327, 328, 360]}, "dispersion_cm-1": {"(ζ, 0, 0)": {"ζ = 0": [0, 0, 0, 70, 76, 76, 83, 89, 89, 152, 164, 164, 233, 233, 277, 286, 289, 289, 305, 309, 324, 324, 327, 328], "ζ = 1/8*": [22, 24, 38, 70, 78, 78, 84, 90, 91, 151, 162, 163, 235, 237, 276, 285, 288, 289, 303, 309, 317, 324, 327, 340], "ζ = 1/4*": [42, 44, 71, 72, 83, 85, 86, 93, 94, 151, 155, 159, 242, 248, 274, 284, 287, 289, 298, 305, 318, 325, 328, 353], "ζ = 3/8*": [57, 59, 70, 79, 89, 94, 96, 98, 103, 144, 150, 154, 251, 263, 269, 284, 286, 288, 290, 300, 322, 325, 328, 362], "ζ = 1/2": [65, 67, 68, 74, 92, 97, 98, 100, 119, 134, 151, 151, 258, 263, 274, 280, 284, 287, 288, 299, 324, 325, 328, 365]}, "(ζ, ζ, 0)": {"ζ = 0": [0, 0, 0, 70, 76, 76, 83, 89, 89, 152, 164, 164, 233, 233, 277, 286, 289, 289, 305, 309, 324, 324, 327, 328], "ζ = 1/8*": [28, 32, 54, 71, 77, 84, 85, 90, 92, 151, 159, 162, 236, 242, 275, 285, 288, 288, 302, 307, 316, 325, 327, 345], "ζ = 1/4*": [47, 60, 74, 78, 85, 90, 92, 95, 103, 148, 151, 157, 242, 263, 268, 283, 285, 287, 297, 300, 322, 327, 328, 359], "ζ = 3/8*": [57, 69, 74, 78, 82, 90, 94, 98, 129, 144, 152, 152, 243, 256, 278, 281, 282, 288, 294, 295, 325, 327, 332, 366], "ζ = 1/2": [62, 64, 68, 68, 91, 91, 94, 96, 139, 146, 150, 150, 241, 253, 279, 279, 282, 293, 293, 293, 326, 326, 333, 367]}, "(0, 0, ζ)": {"ζ = 0": [0, 0, 0, 70, 76, 76, 83, 89, 89, 152, 164, 164, 233, 233, 277, 286, 289, 289, 305, 309, 324, 324, 327, 328], "ζ = 1/8*": [22, 22, 38, 71, 75, 75, 85, 91, 91, 150, 163, 163, 235, 235, 277, 283, 288, 288, 304, 310, 319, 325, 325, 340], "ζ = 1/4*": [41, 41, 72, 74, 74, 76, 90, 96, 96, 146, 161, 161, 240, 240, 279, 279, 287, 287, 302, 309, 319, 326, 326, 352], "ζ = 3/8*": [56, 56, 72, 72, 80, 94, 100, 100, 101, 138, 159, 159, 245, 245, 276, 280, 285, 285, 300, 307, 321, 327, 327, 362], "ζ = 1/2": [64, 64, 68, 68, 82, 96, 102, 102, 118, 127, 158, 158, 248, 248, 275, 281, 284, 284, 299, 307, 322, 328, 328, 365]}}, "density_of_states": {"bin_width_cm-1": 20, "percent_of_modes": [0, 0, 3, 15, 14, 2, 3, 11, 0, 0, 0, 1, 6, 9, 13, 7, 10, 2, 2]}, "mean_frequency_cm-1": 198, "mean_frequency_by_element_cm-1": {"Cu": 114, "Zn": 144, "Sn": 141, "S": 267}, "debye_temperature_of_the_mean_frequency_K": 379, "widest_gap_cm-1": 69, "branch_groups": [{"branches": 12, "range_cm-1": [0, 164], "kinetic_energy_percent": {"Cu": 45, "Zn": 20, "Sn": 20, "S": 14}}, {"branches": 12, "range_cm-1": [233, 367], "kinetic_energy_percent": {"S": 86}}], "zero_point_energy_meV_per_atom": 36.8, "vibrational_free_energy_meV_per_atom": {"50 K": 36, "100 K": 32, "200 K": 14, "298 K": -14, "600 K": -141, "1000 K": -370}, "vibrational_entropy_J_per_K_mol_atoms": {"50 K": 3.8, "100 K": 10.9, "200 K": 23.0, "298 K": 31.7, "600 K": 48.3, "1000 K": 60.8}, "isochoric_heat_capacity_J_per_K_mol_atoms": {"50 K": 7.0, "100 K": 13.8, "200 K": 20.6, "298 K": 22.7, "600 K": 24.4, "1000 K": 24.7}, "isochoric_specific_heat_at_298_K_J_per_g_K": 0.414, "mean_on_site_force_constant_N_per_m": {"Cu": 62, "Zn": 102, "Sn": 204, "S": 147}, "rms_displacement_along_one_axis_at_298_K_Å": {"Cu": 0.124, "Zn": 0.106, "Sn": 0.089, "S": 0.094}, "rms_displacement_along_one_axis_at_0_K_Å": {"Cu": 0.053, "Zn": 0.048, "Sn": 0.038, "S": 0.05}, "rms_displacement_by_axis_at_298_K_Å": {"Cu": {"c": 0.126, "perpendicular to c": 0.123}, "Zn": {"c": 0.107, "perpendicular to c": 0.105}, "Sn": {"c": 0.09, "perpendicular to c": 0.089}, "S": {"c": 0.092, "perpendicular to c": 0.094}}}, "measured": ["Measured on Cu2ZnSnS4 (I-4): Debye temperature 294 K (polycrystal, calorimetric, relaxation calorimetry).", "Measured on Cu2ZnSnS4 (I-4): Debye temperature 302 K (single crystal, calorimetric, heat capacity below 7 K).", "Measured on Cu2ZnSnS4 (I-4): heat capacity 190 J/(mol K), or 23.75 J/(K·mol of atoms) (polycrystal, 295 K, relaxation calorimetry).", "Measured on Cu2ZnSnS4 (I-4): heat capacity 190 J/(mol K) (polycrystal, 295 K, relaxation calorimetry).", "Measured on ZnCu2SnS4 (I-4): highest zone-centre phonon 352 cm⁻¹ (single crystal, polarised Raman scattering)."], "structure": {"cell": {"a": 5.405, "c": 5.426}, "sites": [["Cu", "2e", 0.5, 0, 0], ["Zn", "1b", 0.5, 0.5, 0.5], ["Sn", "1c", 0, 0, 0.5], ["S", "4n", 0.2578, 0.2578, 0.2345]], "relaxed_in": "r²SCAN", "starting_structure": "a calculated one from the Open Quantum Materials Database"}, "ground_state": {"method": "r²SCAN", "program": "dft", "energy_above_hull_meV_per_atom": 6, "magnetic_order": "none"}, "notes_on_the_results": {"notes": ["With so small a gap the electrons are smeared by 0.15 eV, as a metal's are, which can put some of them across it.", "The band gap in r²SCAN is too small for Born charges, so the LO–TO splitting is left out near Γ, and the top of each band of modes may be too low. So may the highest frequency, and any gap between the bands may be too wide or not be real.", "The zone's boundary is listed only where a wave doubles the cell. The softest mode there has 77% of its kinetic energy on Cu and 23% on S, and moves the atoms mostly perpendicular to c. Cu moves furthest."]}, "run_times": {"this_property": ["r²SCAN single point (8 atoms, 768 k-points): 31 s on 4 vCPUs (AMD EPYC).", "r²SCAN single point, 35 runs: from 18 s (8 atoms, 768 k-points) to 79 s (16 atoms, 384 k-points) on 16 vCPUs (AMD EPYC), summing to 23 min.", "phonopy, phonon spectrum and thermal properties from given force constants (8 atoms): 2 s on 4 vCPUs (AMD EPYC).", "phonopy, phonon density of states from given force constants (8 atoms): 2 s on 4 vCPUs (AMD EPYC).", "phonopy, phonon dispersion from given force constants (8 atoms): 2 s on 4 vCPUs (AMD EPYC).", "Together these used 6.2 vCPU-hours."]}}